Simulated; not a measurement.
{"formula": "MnAuAsO", "space_group": "P4/nmm", "property": "Bader charges", "method": {"name": "r²SCAN, with Bader's analysis of the density", "program": "our DFT code", "known_error": "In our tests on over 100 crystals, our DFT code's and VASP's mean charges of an element differed by 0.01 e in the median, and by about 0.3 e at most, in perchlorates, where our DFT code's match a calculation with all the electrons."}, "notes": ["A Bader charge is not an oxidation state: in a salt it's usually smaller, and in an alloy it also counts how the atoms share the space.", "Our own script averages the atoms' charges, and gives any maximum of the density on a bond between two like atoms of a non-metal or metalloid to those atoms.", "Electrons between the atoms, as in an electride, count as an atom's unless the density has a maximum there.", "The values leave out spin–orbit coupling.", "The remaining notes are on the crystal's structure and ground state.", "r²SCAN can give a metal moments that are too large, or that the real one lacks, and can choose the wrong order."], "structure": {"origin_choice": 2, "cell": {"a": 4.07, "c": 8.984}, "sites": [["Mn", "2c", 0.25, 0.25, 0.4682], ["Au", "2a", 0.75, 0.25, 0], ["As", "2c", 0.25, 0.25, 0.1774], ["O", "2b", 0.75, 0.25, 0.5]], "relaxed_in": "r²SCAN", "starting_structure": "a calculated one from the Open Quantum Materials Database"}, "values": {"mean_charges_e": {"Mn": 1.48, "Au": -0.16, "As": 0.0, "O": -1.31}, "mean_basin_volumes_Å3": {"Mn": 11.8, "Au": 22.0, "As": 25.5, "O": 15.1}}, "ground_state": {"method": "r²SCAN", "program": "our DFT code", "energy_above_hull_meV_per_atom": 283, "magnetic_order": "antiferromagnetic"}, "run_times": {"this_property": ["Our DFT code, r²SCAN single point with Bader charges (16 atoms, 288 k-points, spin-polarised): 46 s on 16 vCPUs (AMD EPYC)."]}}